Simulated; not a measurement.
{"formula": "Y2ScAl6", "space_group": "P6/mmm", "property": "relaxed structure and formation energy", "method": {"name": "r²SCAN", "program": "dft", "known_error": "On alloys and other crystals with few anions or none in our tests, it missed measured formation enthalpies by 0.05 eV per atom and volumes by 1.5% on average. Its competing phases and elements may have used any of our builds. Put on one zero, their energies agreed within 0.13 meV per atom in nine of ten, but about one magnetic run in fifty ended in another state."}, "notes": ["A learned potential took the relaxation's first steps, and DFT finished it. No distortion of lower symmetry was looked for, except any that an order of spins or orbitals brings, so the crystal may be unstable against one.", "The hull is built from a list of measured and predicted phases of these elements, in the same method. Most of those were relaxed by a learned potential and then loosely by DFT, which in a few left the potential's cell as it was.", "In our tests the cohesive energies of 22 transition metals missed by 0.4 eV per atom on average, and a compound carries its elements' errors in proportion.", "The states at the Fermi level are averaged over about 0.1 eV.", "The formation energy is relative to hcp Y (ferromagnetic in r²SCAN, unlike the real metal; the moments lower that metal by about 40 meV per Y atom), hcp Sc (ferromagnetic in r²SCAN, unlike the real metal; the moments lower that metal by about 40 meV per Sc atom) and fcc Al.", "Our list of phases has no other structure of this formula, so none was compared."], "values": {"formation_energy_eV_per_atom": -0.507, "energy_above_hull_meV_per_atom": 58, "cohesive_energy_eV_per_atom": 4.26, "band_gap_eV": 0.0, "states_at_fermi_level_per_eV_per_atom": 0.38, "unenhanced_sommerfeld_coefficient_mJ_per_K2_per_mol_of_atoms": 0.89, "density_g_per_cm3": 3.53, "volume_Å3_per_atom": 20.11, "magnetic_order": "none", "dimensions_of_bonding": 3, "is_polar": false, "nearest_neighbours_Å": {"Al–Al": 2.58, "Sc–Al": 3.09, "Y–Al": 3.13}, "neighbours": {"Y": "12 Al at 3.13 Å and 2 Y at 3.43 Å", "Sc": "12 Al at 3.09 Å and 2 Sc at 3.43 Å", "Al": "3 Al (2 at 2.58 and 1 at 2.66 Å), 2 Sc at 3.09 Å and 4 Y at 3.13 Å"}, "lowest_mixture_of_other_formulas": [{"formula": "YAl2", "space_group": "Fd-3m", "share_of_atoms": 0.667, "formation_energy_eV_per_atom": -0.581, "structure_is_from": "the Materials Project"}, {"formula": "ScAl2", "space_group": "Fd-3m", "share_of_atoms": 0.333, "formation_energy_eV_per_atom": -0.53, "structure_is_from": "the Materials Project"}], "energy_above_that_mixture_meV_per_atom": 58}, "structure": {"cell": {"a": 7.81, "c": 3.426}, "sites": [["Y", "2c", "1/3", "2/3", 0], ["Sc", "1a", 0, 0, 0], ["Al", "6k", 0.3299, 0, 0.5]], "relaxed_in": "r²SCAN", "before_relaxation": {"source": "a calculated one from the Alexandria database", "space_group": "P6/mmm", "cell": {"a": 7.855, "c": 3.399}, "sites": [["Y", "2c", "1/3", "2/3", 0], ["Sc", "1a", 0, 0, 0], ["Al", "6k", 0.3299, 0, 0.5]]}}, "notes_on_the_results": {"notes": ["The relaxed crystal is itself among the listed phases, one from Alexandria.", "No lower state came from starting with parallel or opposed spins."]}, "run_times": {"relaxation_and_ground_state": ["The learned potential PET-MAD, first guess at the structure, which DFT may not use (9 atoms): 16 s on 4 vCPUs (AMD EPYC).", "r²SCAN single point, 8 runs: from 5 s (9 atoms, 250 k-points, spin-polarised, light settings) to 10 s (18 atoms, 5×5×5 k-mesh, spin-polarised, light settings) on 4 vCPUs (AMD EPYC), summing to 58 s.", "r²SCAN single point, 2 runs (18 atoms, 180 k-points, spin-polarised, light settings): 15 to 16 s each on 16 vCPUs (AMD EPYC).", "r²SCAN relaxation (9 atoms, 275 k-points, 4 steps): 9 s on 4 vCPUs (AMD EPYC).", "r²SCAN relaxation (9 atoms, 735 k-points, 4 steps): 8 s on 16 vCPUs (AMD EPYC).", "r²SCAN single point with band energies (9 atoms, 300 k-points, bands at 140 k-points): 6 s on 16 vCPUs (AMD EPYC).", "Together these used 18 vCPU-minutes."]}}